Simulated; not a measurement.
{"formula": "Bi2TiO5", "space_group": "Pnma", "property": "surface energy and band edges", "of": {"face": "(1 0 0)", "termination": "O, with O at 0.57 Å and Bi at 0.79 Å beneath it as cut"}, "method": {"name": "r²SCAN on a slab, with HSE06 for the band edges that are marked so", "program": "dft", "known_error": "In our tests on ten faces, ionisation energies were on average 0.4 eV off in HSE06 and 0.8 in r²SCAN, and up to 1.1 and 1.7 too low (MgO), and seven faces' affinities 0.3 and 0.4 eV off on average, and up to 0.9 and 1.2; the surface energy is untested."}, "notes": ["The band edges are the crystal's own, and leave out the face's states in the gap.", "The cut breaks 18.5 Bi–O (2.55 to 2.64 Å) bonds per nm², for the two new faces together.", "The slab is bare and stoichiometric. A learned potential (PET-OMat) chose its cut and starting positions, from which r²SCAN relaxed it, with its middle held. A reconstruction may have been missed.", "The remaining notes are on the crystal's structure and ground state.", "With spin–orbit coupling a gap in r²SCAN is usually too narrow, so it needn't be nearer the real one than the gap without."], "caution": "The crystal's structure or ground state is in some doubt; see the notes after the results.", "values": {"surface_energy_J_per_m2": 0.73, "ionisation_energy_eV": 6.2, "electron_affinity_eV": 3.3, "ionisation_energy_hse06_eV": 6.69, "electron_affinity_hse06_eV": 2.94, "gap_at_face_eV": 2.56, "empty_surface_states_below_conduction_bottom_eV": 0.35, "tensile_surface_stress_averaged_over_directions_N_per_m": 0.0, "outer_atoms_move_out_from_slab_middle_A": {"O": -0.08}}, "structure": {"cell": {"a": 11.313, "b": 3.913, "c": 11.049}, "sites": [["Bi", "4c", 0.0807, 0.25, 0.2168], ["Bi", "4c", 0.1386, 0.25, 0.552], ["Ti", "4c", 0.2101, 0.25, 0.8639], ["O", "4c", 0.0107, 0.25, 0.3976], ["O", "4c", 0.0609, 0.25, 0.8159], ["O", "4c", 0.2546, 0.25, 0.0293], ["O", "4c", 0.2525, 0.25, 0.3725], ["O", "4c", 0.3134, 0.25, 0.7308]], "relaxed_in": "r²SCAN", "starting_structure": "a calculated one from the Alexandria database", "slab": {"atoms": 64, "thickness_A": 22.6, "surface_cell": {"a": 3.91, "b": 11.05, "gamma": 90.0}}}, "ground_state": {"method": "r²SCAN", "program": "dft", "energy_above_hull_meV_per_atom": 37, "magnetic_order": "none"}, "notes_on_the_results": {"notes": ["The values leave out spin–orbit coupling, which takes the crystal's gap from 2.91 to 2.61 eV, and can move both band edges.", "The remaining notes are on the crystal's structure and ground state.", "Another structure of this formula, one from the Materials Project in space group Cmc2_1, lies 23 meV per atom below the crystal.", "The ground state's band edges weren't searched for again with spin–orbit coupling, so its gap with that may be too wide.", "Without spin–orbit coupling, a wide gap in r²SCAN of an oxide of Bi is typically within about 10% of the measured edge of absorption."]}, "run_times": {"this_property": ["The learned potential PET-OMat, first guess at the structure, which DFT may not use (32 atoms): 18 s on 4 vCPUs (AMD EPYC).", "The learned potential PET-OMat, screening and relaxations of candidate slabs, 3 runs (at most 128 atoms): from 87 s (1 face) to 16 min (13 faces) on 16 vCPUs (AMD EPYC), summing to 27 min.", "r²SCAN relaxation in a fixed cell, 8 runs (10 k-points, cell with vacuum): from 19 s (32 atoms, 8 steps) to 2.0 min (96 atoms, 12 steps) on 16 vCPUs (AMD EPYC), summing to 6.9 min.", "r²SCAN single point, 7 runs (32 atoms): from 23 s to 31 s (both of those: 36 k-points) on 4 vCPUs (AMD EPYC), summing to 3.1 min.", "r²SCAN single point, 8 runs (cell with vacuum): from 14 s (64 atoms, 4 k-points) to 73 s (96 atoms, 12 k-points) on 16 vCPUs (AMD EPYC), summing to 4.3 min.", "r²SCAN single point with band energies, 4 runs (12 k-points, bands at 21 k-points, cell with vacuum): from 49 s (64 atoms) to 1.9 min (96 atoms) on 16 vCPUs (AMD EPYC), summing to 5.2 min.", "r²SCAN single point with band energies (32 atoms, 24 k-points, bands at 1 k-point): 16 s on 4 vCPUs (AMD EPYC).", "HSE06 single point with band energies (32 atoms, 24 k-points, bands at 1 k-point): 36 s on 32 vCPUs (AMD EPYC).", "HSE06 single point, 4 runs (cell with vacuum): from 56 s (32 atoms, 8 k-points) to 1.8 min (64 atoms, 4 k-points) on 16 vCPUs (AMD EPYC), summing to 5.4 min.", "Together these used 13 vCPU-hours.", "These runs were for 4 cuts of its faces together."]}}